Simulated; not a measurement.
{"formula": "MnO(SeO4)", "space_group": "C2/c", "property": "band gap and magnetic moments under pressure", "method": {"name": "r²SCAN+U (U = 1.7 eV on Mn), from cells of slightly less and more volume with the shape and atoms relaxed, at 0 K", "program": "dft", "known_error": "In our tests of r²SCAN on nine mostly stiff crystals without moments, the gap's dE/d ln V was on average 1.0 eV from the measured one and its dE/dP 7 meV per GPa, though a soft crystal's error per GPa can be many times that, and those tests say nothing of a magnet's slopes."}, "notes": ["The remaining notes are on the crystal's structure and ground state.", "In our tests on oxides, the gap in r²SCAN with a U missed measured ones by 0.5 eV on average, and was about as often too wide as too narrow.", "r²SCAN+U can choose the wrong magnetic order, or give one to a crystal that really has none."], "values": {"gap_slope_with_pressure_meV_per_GPa": 48.6, "gap_slope_with_log_volume_eV": -3.78, "least_direct_gap_slope_with_log_volume_eV": -3.71, "log_moment_slope_with_log_volume": 0.21, "hydrostatic_bulk_modulus_GPa": 77.8}, "structure": {"cell": {"a": 6.434, "b": 8.359, "c": 6.822, "beta": 113.72}, "sites": [["Mn", "4a", 0, 0, 0], ["Se", "4e", 0, 0.3172, 0.25], ["O", "4e", 0, 0.9349, 0.25], ["O", "8f", 0.118, 0.2091, 0.1193], ["O", "8f", 0.1895, 0.4323, 0.4322]], "relaxed_in": "r²SCAN+U (U = 1.7 eV on Mn)", "starting_structure": "a calculated one from the Materials Project"}, "ground_state": {"method": "r²SCAN+U", "program": "dft", "energy_above_hull_meV_per_atom": 108, "band_gap_eV": 0.85, "magnetic_order": "antiferromagnetic"}, "notes_on_the_results": {"notes": ["With 2% less and more volume (steps of 0.02 in ln V), and the shape and atoms relaxed, in the same magnetic order, the pressure changes by +1.62 and −1.49 GPa, which is a bulk modulus of 77.8 GPa. Each 1% of volume changes a by 0.61%, b by 0.26% and c by 0.24%, and the angles too.", "The r²SCAN+U gap changes by +75 meV when squeezed and by −77 meV when stretched, so dE/d ln V is −3.78 eV and dE/dP is 48.6 meV per GPa.", "The least direct gap changes by +73 meV when squeezed and by −75 meV when stretched, so its dE/d ln V is −3.71 eV and its dE/dP is 47.7 meV per GPa.", "The integral of the spin density's size, which is 0.43 μB per atom, changes by −0.40% when squeezed and by +0.46% when stretched, so d ln m/d ln V is 0.21."]}, "run_times": {"this_property": ["r²SCAN+U relaxation in a fixed cell, 7 runs (14 atoms, 245 k-points, spin-polarised): from 21 s (1 step) to 63 s (5 steps) on 16 vCPUs (AMD EPYC), summing to 5.3 min.", "r²SCAN+U single point with band energies, 3 runs (14 atoms, 245 k-points, bands at 99 k-points, spin-polarised): 19 to 29 s each on 16 vCPUs (AMD EPYC), summing to 70 s.", "Together these used 1.7 vCPU-hours."]}}